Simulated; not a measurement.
{"formula": "ScTaCo2Bi2", "space_group": "Pmn2_1", "property": "orbital make-up of the electronic states", "method": {"name": "r²SCAN, with Löwdin's projections of the states", "program": "our DFT code", "known_error": "In our tests on 61 crystals, our DFT code and VASP agreed within 0.05 eV on a centre and 1 point on a share nine times in ten, but another choice of orbitals often changes a share by 10 to 60% of itself, and typically moves a centre by 0.1 eV, or by 0.3 for an early metal's d and 0.7 for a metal's p."}, "notes": ["Our DFT code projects the states on free atoms' orbitals, made orthogonal by Löwdin's method, and our own script averages over energy, so counts and shares are approximate.", "A shell's centre is the mean energy of the middle 80% of its filled states, over all its element's atoms, and its marks are the means around their 10% and 90% points. Its count includes its share of the bonds, so a formally empty shell has one too.", "Energies are from the valence-band top, and states are counted down to −12 eV, or −17 for Sc 3d, Ta 5d, Bi 6s and Bi 6p. A shell may have gaps between its marks, so its centre is a mean and needn't be a level. Weight in a distant band can pull a mark far out, and the centre too.", "The shares of the highest filled and the lowest empty state are means over any states that are degenerate with them. Those within 0.3 eV can differ, since a flatter band nearby can outweigh that state.", "The rest of the states lies in shells that aren't named, such as most elements' outer s, or in no orbital, as between the atoms. Most metals' empty p shells aren't projected on, so their neighbours' counts and shares take in part of that weight.", "The d shell of Sc is wide enough to take in part of the neighbours' states, so its weight in the filled states can be too high.", "These states are calculated without spin–orbit coupling, which would split Bi 6p and Ta 5d.", "The remaining notes are on the crystal's structure and ground state.", "r²SCAN puts the magnetic metals Cr, Fe and Co too low in energy beside many of their compounds, so one that has been made can seem unstable, most of all where that element is among its competing phases."], "caution": "The crystal's structure or ground state is in some doubt; see the notes after the results.", "structure": {"cell": {"a": 4.31, "b": 8.635, "c": 6.106}, "sites": [["Sc", "2a", 0, 0.1238, 0], ["Ta", "2a", 0, 0.6238, 0.0264], ["Co", "2a", 0, 0.3881, 0.2828], ["Co", "2a", 0, 0.8576, 0.2454], ["Bi", "2a", 0, 0.1224, 0.5001], ["Bi", "2a", 0, 0.6295, 0.5294]], "relaxed_in": "r²SCAN", "starting_structure": "a calculated one from the Open Quantum Materials Database"}, "values": {"filled_shells": {"Sc 3d": {"electrons_per_atom": 2.0, "centre_eV": -1.73, "lower_mark_eV": -5.9, "upper_mark_eV": -0.4}, "Ta 5d": {"electrons_per_atom": 4.0, "centre_eV": -2.31, "lower_mark_eV": -5.4, "upper_mark_eV": -0.7}, "Co 3d": {"electrons_per_atom": 8.1, "centre_eV": -1.47, "lower_mark_eV": -3.0, "upper_mark_eV": -0.6}, "Bi 6s": {"electrons_per_atom": 1.6, "centre_eV": -11.65, "lower_mark_eV": -12.3, "upper_mark_eV": -9.2}, "Bi 6p": {"electrons_per_atom": 3.7, "centre_eV": -3.55, "lower_mark_eV": -5.5, "upper_mark_eV": -1.1}}, "shares_within_0.3_eV_of_the_valence_band_top_percent": {"Co 3d": 37, "Sc 3d": 29, "Ta 5d": 16, "Bi 6p": 11, "the rest": 7}, "shares_within_0.3_eV_of_the_conduction_band_bottom_percent": {"Co 3d": 48, "Ta 5d": 23, "Sc 3d": 14, "Bi 6p": 10, "Bi 6s": 1, "the rest": 4}, "shares_of_the_highest_filled_state_percent": {"Sc 3d": 42, "Co 3d": 22, "Ta 5d": 20, "Bi 6p": 10, "the rest": 7}, "shares_of_the_lowest_empty_state_percent": {"Co 3d": 55, "Ta 5d": 20, "Sc 3d": 14, "Bi 6p": 9, "the rest": 2}}, "ground_state": {"method": "r²SCAN", "program": "our DFT code", "energy_above_hull_meV_per_atom": 130, "magnetic_order": "none"}, "notes_on_the_results": {"notes": ["The remaining notes are on the crystal's structure and ground state.", "Spin–orbit coupling narrows the gap in r²SCAN little, if at all. In our tests on such compounds of Pb, Bi or Po, that gap was typically 20 to 30% narrower than HSE06's, which may itself be too wide."]}, "run_times": {"this_property": ["Our DFT code, r²SCAN single point with density of states (12 atoms, 140 k-points, 819-point k-mesh for the density of states): 52 s on 16 vCPUs (AMD EPYC)."]}}